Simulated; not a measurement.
{"material": "amorphous Al₃₉B₃₈Si₂₃ oxynitride with 47% N", "nominal_atomic_percent": {"Al": 16.9, "B": 16.47, "N": 26.63, "O": 30.03, "Si": 9.97}, "how_its_cells_were_made": "The learned potential PET-MAD-S 1.6 cooled 6 melts of about 98 atoms (starting temperature 3800 to 4200 K) at 100 to 120 K/ps, with its pressure corrected to DFT's, to 45% of their starting temperature, and then to 300 K in a few ps. VASP, in r²SCAN+rVV10 without spin, then relaxed each glass's atoms and volume at 0 K. Springs kept the hot anions from pairing. So fast a quench leaves more disorder than a real glass has, and the composition may really crystallise or unmix.", "caution": "Some of these results are doubtful; see the notes after them.", "cell": "Number 4 of 6. One cell's values scatter about the glass's.", "atoms_in_the_cell": {"Al": 16, "B": 16, "N": 26, "O": 29, "Si": 10}, "structure": {"method": "A learned potential's quench, last relaxed in r²SCAN+rVV10 by our DFT code.", "cubic_cell_side_angstrom": 10.254, "positions_angstrom": {"Al": [[3.06, 2.56, 9.72], [0.08, 5.6, 1.07], [1.32, 10.1, 8.89], [7.46, 7.85, 1.73], [2.84, 5.93, 6.49], [4.8, 8.01, 3.17], [2.7, 2.0, 3.87], [7.25, 1.36, 7.0], [5.1, 6.02, 0.08], [6.62, 2.56, 1.73], [6.21, 0.01, 1.03], [2.03, 2.89, 6.87], [7.87, 2.1, 9.6], [9.26, 3.09, 7.59], [7.43, 6.86, 4.42], [1.98, 9.34, 3.1]], "B": [[1.58, 0.44, 5.85], [2.82, 8.01, 9.99], [0.37, 2.08, 10.19], [2.3, 7.12, 1.82], [9.5, 9.23, 3.43], [5.56, 3.57, 9.36], [5.43, 1.08, 3.43], [5.76, 5.88, 2.3], [1.49, 1.36, 1.37], [9.92, 3.09, 2.3], [0.4, 5.5, 6.08], [2.15, 8.97, 6.31], [2.32, 4.51, 4.79], [9.18, 7.32, 7.36], [4.53, 1.86, 7.64], [3.83, 10.0, 4.78]], "N": [[0.29, 9.07, 2.5], [4.16, 7.51, 9.98], [1.27, 9.88, 7.0], [2.38, 9.7, 5.01], [2.72, 3.8, 3.59], [1.29, 1.76, 5.34], [0.32, 4.24, 6.98], [10.09, 9.37, 9.77], [9.89, 6.63, 6.57], [5.36, 8.63, 7.59], [8.27, 8.16, 8.02], [1.75, 7.87, 0.63], [1.87, 5.76, 1.77], [4.68, 2.54, 8.89], [9.48, 2.85, 3.69], [6.74, 0.89, 3.81], [9.41, 0.08, 4.37], [0.38, 2.23, 1.4], [5.9, 6.57, 3.48], [3.06, 7.91, 2.76], [1.72, 1.24, 10.13], [4.18, 0.93, 4.18], [1.47, 5.62, 5.13], [9.7, 2.33, 9.21], [9.36, 4.35, 1.91], [8.17, 8.47, 3.53]], "O": [[7.56, 1.25, 0.93], [2.0, 3.47, 8.63], [3.18, 1.58, 7.28], [5.18, 10.13, 9.88], [6.57, 3.28, 0.08], [5.53, 1.4, 6.85], [4.57, 5.28, 1.75], [2.16, 0.86, 2.49], [5.31, 4.88, 9.1], [6.55, 6.31, 1.16], [3.11, 3.39, 0.98], [8.4, 5.44, 4.38], [7.54, 8.96, 0.31], [5.89, 8.88, 2.1], [7.53, 2.88, 7.96], [2.99, 4.06, 5.98], [6.92, 3.79, 2.9], [7.4, 9.91, 6.1], [2.19, 5.97, 8.1], [9.33, 7.18, 1.15], [5.25, 1.44, 2.04], [4.7, 8.84, 4.88], [6.68, 7.48, 5.89], [0.13, 5.28, 9.63], [2.85, 9.12, 9.05], [8.91, 1.92, 6.2], [2.98, 7.95, 6.62], [7.77, 0.42, 8.6], [4.5, 6.21, 6.08]], "Si": [[7.71, 10.01, 4.41], [9.83, 1.68, 4.83], [2.98, 4.53, 2.08], [4.7, 7.77, 6.24], [8.49, 9.34, 9.28], [1.1, 4.86, 8.47], [4.58, 8.92, 9.09], [6.97, 8.6, 7.02], [0.17, 8.43, 0.91], [8.43, 4.22, 3.34]]}}, "density": {"method": "The volume that VASP's r²SCAN+rVV10 gave after the learned potential's quench.", "known_error": "It was 4% from the measured density (root mean square) in 45 oxide glasses and dense films.", "g_per_cm3": 2.64}, "thermal_conductivity": {"method": "Calculated by the harmonic theory of Allen and Feldman, in r²SCAN+rVV10 without spin, by our plane-wave PAW DFT code. That relaxed the cell's atoms again at its volume, to 0.003 eV/Å, and found its force constants by perturbation theory, at 500 eV and Γ. They were interpolated to 4×4×4 wavevectors, with the long-ranged forces of the Born charges. A mode's diffusivity sums its couplings to the others by the heat flux, and we gave that sum's delta function a Gaussian's standard deviation of 1.9 meV, which is four spacings of the lower half of the modes. The modes have Bose–Einstein statistics, and the structure is frozen at every temperature. Anharmonicity, the long free paths of sound waves, any electrons' heat and a film's interfaces are left out.", "known_error": "It usually reads low, and it failed its check on films. For about 55 bulk oxide glasses at room temperature, it gave a median 0.8 of the measured value, and 0.65 to 1.1 for eight in ten. About a quarter of those were measured as diffusivities, which we multiplied by our own heat capacities. For 19 oxide and nitride films the median was 0.8 too, but that range was 0.5 to 1.6, and it predicted the changes between one laboratory's films no better than assuming none. In–Zn and In–Ga–Zn oxides read 0.45 to 0.75, and no oxide of Hf or Zr could be checked. Other temperatures are nearly unchecked, and the cold values can be much lower still, as Si₃N₄'s was at 100 K.", "cautions": ["Some of these results are doubtful; see the notes after them."], "at_300_k_w_per_m_k": 1.08, "along_x_y_and_z_at_300_k_w_per_m_k": [1.13, 0.927, 1.17], "by_temperature_w_per_m_k": {"100 K": 0.436, "150 K": 0.672, "200 K": 0.848, "250 K": 0.979, "300 K": 1.08, "400 K": 1.21, "500 K": 1.28, "600 K": 1.34}, "notes_on_the_results": {"cautions": ["In this cell, halving or doubling the Gaussian changes the value at 100 K by 11%."]}}, "dielectric_response": {"method": "Perturbation theory in r²SCAN+rVV10 by our DFT code, on a shifted 2×2×2 mesh, with the ions' part from the harmonic modes at Γ. One soft mode can dominate that part in a cell.", "known_error": "These weren't themselves checked against measurements. In 356 oxide cells both constants were a median 2% above those of a method in VASP, whose static constant erred by about 25% against measured oxides. That one was 1.6 to 1.8 times too high for five of nine films with much La or Zr, and only 0.4 to 0.6 of the four highest measured constants, those of Nb₂O₅, SrTa₂O₆, LaLuO₃ and a bismuth borate.", "electronic_dielectric_constant": 3.13, "static_dielectric_constant": 7.15, "mean_born_charges_e": {"Al": 2.79, "B": 2.02, "N": -2.12, "O": -1.85, "Si": 3.2}}, "notes_on_the_results": {"caution": ["In this cell, as last relaxed in r²SCAN+rVV10 by our DFT code, boron has only two neighbours within 2 Å at 1 of 16 sites. The learned potential's fast quench often leaves such atoms, which a real glass needn't have. In r²SCAN+rVV10, cells with them typically have a harmonic mode at 1,800 to 2,100 cm⁻¹, which cells without them lack."]}, "run_times": ["r²SCAN+rVV10 relaxation, perturbation theory with a field and Allen–Feldman sums in our DFT code (97 atoms): 307 s on 16 vCPUs (AMD EPYC)."]}